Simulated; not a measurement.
{"formula": "BaGeO3", "space_group": "P2_12_12_1", "property": "quasiparticle band gap", "method": {"name": "G₀W₀ from r²SCAN, without phonons or spin–orbit coupling, but for the values that name the coupling", "program": "dft", "known_error": "In our tests on 25 oxides such as SnO₂, CaO and LaAlO₃, G₀W₀ from r²SCAN missed 12 measured band gaps by 0.4 eV on average, either way, and lay 0.3 above 13 edges of absorption."}, "notes": ["For the gap with spin–orbit coupling, each band edge is moved as the coupling moves it in r²SCAN.", "Excitons absorb light below this gap: by some tens of meV in a covalent semiconductor, by up to several tenths of an eV in an oxide, and by 1 to 4 eV where molecular ions or separate groups, such as NO₂⁻ or VO₄³⁻, hold them.", "The DFT code gives the quasiparticle levels, and our own scripts extrapolate them in plane waves and k-points and interpolate them onto a denser mesh of k-points.", "Coordinates of k are in the reciprocal axes of the conventional cell.", "The remaining notes are on the crystal's structure and ground state.", "A real form can lie above another if it is made at high pressure or temperature. DFT can also misrank two forms, as r²SCAN puts rutile above anatase, and hcp Co above bcc."], "values": {"band_gap_eV": 6.46, "gap_type": "indirect", "valence_top_at": "zone-boundary point k = (0.5, 0, 0.5)", "conduction_bottom_at": "Γ", "least_direct_gap_eV": 6.55, "least_direct_gap_at": "Γ", "numerical_error_eV": 0.08, "quasiparticle_weight_at_valence_top": 0.78, "quasiparticle_weight_at_conduction_bottom": 0.85, "gap_between_the_same_states_in_r²SCAN_eV": 4.38, "gap_between_the_same_states_with_bare_exchange_eV": 13.8, "band_gap_with_spin_orbit_eV": 6.46, "valence_top_with_spin_orbit_at": "zone-boundary point k = (0.5, 0, 0)", "least_direct_gap_with_spin_orbit_eV": 6.55}, "structure": {"cell": {"a": 4.625, "b": 5.735, "c": 12.875}, "sites": [["Ba", "4a", 0.2237, 0.1828, 0.3606], ["Ge", "4a", 0.1742, 0.8074, 0.5762], ["O", "4a", 0.2099, 0.2865, 0.9492], ["O", "4a", 0.2368, 0.1026, 0.5884], ["O", "4a", 0.2443, 0.6156, 0.6757]], "relaxed_in": "r²SCAN", "starting_structure": "a calculated one from the Materials Project"}, "ground_state": {"method": "r²SCAN", "program": "dft", "energy_above_hull_meV_per_atom": 15, "band_gap_eV": 4.38, "magnetic_order": "none"}, "notes_on_the_results": {"notes": ["On 24 k-points, with the screening and the empty bands cut off at 100 eV, G₀W₀'s gap is an unconverged 6.04 eV. Extrapolating the mesh, from 8 and 24 points, changes that by −0.01 eV. Extrapolating the basis, by runs with harder PAW files and cutoffs of up to 260 eV on a coarser mesh, and by a remainder that is fitted to higher cutoffs in small cells, changes it by +0.43 eV. The numerical error is about ±0.08 eV, mostly from the basis.", "Spin–orbit coupling changes r²SCAN's gap by under 0.02 eV.", "The remaining notes are on the crystal's structure and ground state.", "The crystal lies 15 meV per atom above another structure of this formula, one from OQMD in space group C2/c."]}, "run_times": {"this_property": ["G₀W₀@r²SCAN quasiparticle energies with their ground state, 3 runs (20 atoms): from 24 s (4 k-points, 859 bands, 100 eV screening cutoff) to 61 s (8 k-points, 859 bands, 100 eV screening cutoff) on 4 vCPUs (AMD EPYC), summing to 2.4 min.", "G₀W₀@r²SCAN quasiparticle energies with their ground state, 2 runs (20 atoms): 82 s (4 k-points, 1,728 bands, 165 eV screening cutoff) and 93 s (24 k-points, 859 bands, 100 eV screening cutoff) on 16 vCPUs (Intel Xeon).", "G₀W₀@r²SCAN quasiparticle energies with their ground state (20 atoms, 4 k-points, 3,335 bands, 260 eV screening cutoff): 1.8 min on 60 vCPUs (AMD EPYC).", "r²SCAN single point with band energies, 2 runs (20 atoms, 24 k-points): 11 s (bands at 7 k-points) and 25 s (bands at 1 k-point) on 4 vCPUs.", "r²SCAN+SOC single point with band energies (20 atoms, 24 k-points, with a search for the band edges over many further k-points): 1.8 min on 16 vCPUs (Intel Xeon).", "Together these used 3.2 vCPU-hours."]}}